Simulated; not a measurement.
{"formula": "Yb5Ni4Ge10", "space_group": "P4/mbm", "property": "electric field gradients and quadrupole couplings", "method": {"name": "r²SCAN", "program": "our DFT code", "known_error": "In our tests on 74 crystals, 83 quadrupole couplings of various elements lay typically 10% from the measured ones, and within 25% four times in five, though small ones can be far off."}, "notes": ["The gradients are for atoms at rest. Vzz is the tensor's principal value of largest size. A coupling is the size of eQVzz/h, for the isotope's tabulated quadrupole moment Q (Stone, IAEA, INDC(NDS)-0833, 2021). A site's number counts its element's sites in the structure's order.", "Spin–orbit coupling is left out, which can move the gradients at and beside Yb. In our tests it moved some heavy elements' by next to nothing, and Bi's in Bi₂Se₃ by over half.", "The gradient at Ni is less sure than the known error says. In our repeats of gradients over 0.3 × 10²¹ V/m² that passed our other checks, our DFT code's and VASP's sizes differed by over a quarter at 17 of 48 sites of Ni and 12 of 44 of Ir, against 4% of all others.", "The remaining notes are on the crystal's structure and ground state.", "r²SCAN binds trivalent Yb too weakly, by about 0.6 eV for each Yb atom beyond its usual error, and divalent YbCl₂ by 0.4, in our tests against measurement. It also puts Yb's filled 4f levels too high, which narrows the gap of a compound of divalent Yb or closes it."], "caution": "Some of these results are doubtful; see the notes after them.", "values": {"sites": {"Yb1": {"Vzz_1e21_V_per_m2": null}, "Yb2": {"Vzz_1e21_V_per_m2": null}, "Yb3": {"Vzz_1e21_V_per_m2": null}, "Ni": {"Vzz_1e21_V_per_m2": -3.0, "asymmetry": 0.39, "isotope": "61Ni", "quadrupole_coupling_size_MHz": 11.8, "highest_NQR_line_MHz": 6.02}, "Ge1": {"Vzz_1e21_V_per_m2": 4.58, "asymmetry": 0.32, "Vzz_axis": "at right angles to c (towards a neighbouring Ge)", "isotope": "73Ge", "quadrupole_coupling_size_MHz": 21.7, "highest_NQR_line_MHz": 3.59}, "Ge2": {"Vzz_1e21_V_per_m2": -9.06, "asymmetry": 0.63, "Vzz_axis": "at right angles to c", "isotope": "73Ge", "quadrupole_coupling_size_MHz": 43.0, "highest_NQR_line_MHz": 6.92}, "Ge3": {"Vzz_1e21_V_per_m2": 17.2, "asymmetry": 0.05, "Vzz_axis": "at right angles to c", "isotope": "73Ge", "quadrupole_coupling_size_MHz": 81.5, "highest_NQR_line_MHz": 13.6}}}, "structure": {"cell": {"a": 12.684, "c": 4.184}, "sites": [["Yb", "2a", 0, 0, 0], ["Yb", "4h", 0.1093, 0.6093, 0.5], ["Yb", "4h", 0.3212, 0.8212, 0.5], ["Ni", "8i", 0.0267, 0.2438, 0], ["Ge", "4g", 0.4311, 0.9311, 0], ["Ge", "8i", 0.1549, 0.7993, 0], ["Ge", "8j", 0.0004, 0.1648, 0.5]], "relaxed_in": "r²SCAN", "starting_structure": "a calculated one from the Materials Project"}, "ground_state": {"method": "r²SCAN", "program": "our DFT code", "energy_above_hull_meV_per_atom": 23, "magnetic_order": "none"}, "notes_on_the_results": {"notes": ["In 10²¹ V/m², Vzz comes out as +7.4 (asymmetry 0.00) at Yb1, +1.88 (asymmetry 0.70) at Yb2 and +3.61 (asymmetry 0.71) at Yb3. That isn't given as a value, since the f shell may be partly filled, and this calculation can't be relied on for which of its orbitals are filled.", "By Löwdin's projections, Ge1's p orbital along the axis of Vzz holds 0.90 electrons, and the two across it 1.07 each on average; Ge2's p orbital along the axis of Vzz holds 1.04 electrons, and the two across it 0.88 each on average; Ge3's p orbital along the axis of Vzz holds 0.72 electrons, and the two across it 1.00 each on average. These counts move charge from anions to cations, so they compare only between sites with like neighbours, and to about 0.03 electron. In our tests such counts followed large changes of a gradient, but not always those of about 10%.", "At Ni, a coarser mesh of k-points may change the gradient by up to a quarter, or by 0.04 × 10²¹ V/m² where it is small.", "The remaining notes are on the crystal's structure and ground state.", "Spin–orbit coupling takes the ground state's density of states at the Fermi level from 0.74 to 1.66 per eV per atom. So large a change may come from a sharp peak, and is then unreliable."]}, "run_times": {"this_property": ["Our DFT code, r²SCAN single point with electric field gradients, 2 runs (38 atoms): 1.7 min (80 k-points) and 1.9 min (144 k-points) on 16 vCPUs (Intel Xeon).", "Our DFT code, r²SCAN single point (38 atoms, 192 k-points): 4.2 min on 16 vCPUs (Intel Xeon).", "Together these used 2.1 vCPU-hours."]}}